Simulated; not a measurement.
{"formula": "BaSrTi2O6", "space_group": "P4/mmm", "property": "Seebeck coefficient against doping and temperature", "of": {"carriers": "holes"}, "method": {"name": "Boltzmann equation at a constant relaxation time, on r²SCAN's bands with spin–orbit coupling", "program": "The DFT code and BoltzTraP2 26.3.1"}, "notes": ["BoltzTraP2 interpolated the bands from 239 k-points that symmetry leaves distinct, and misses further points near the edges by about 1 meV.", "Each mass is that of one parabolic band with as many holes and the same conductivity or Seebeck coefficient.", "The values without an axis are for grains of all orientations side by side.", "While one sign of carrier conducts, the coefficient depends on how the relaxation time changes with energy, and not on its length. The second set of values has scattering in proportion to the density of states, which in doped crystals missed measurements by more, nearly always falling short, and sometimes had the wrong sign.", "Doping only moves the Fermi level in the static crystal's bands, which is crude at 10²¹ per cm³. Phonon drag and polarons are left out, and whether the crystal can be so doped or so heated isn't calculated.", "The remaining notes are on the crystal's structure and ground state.", "The gap in r²SCAN is typically 20 to 30% too narrow, by our tests."], "caution": "Some of these results are doubtful; see the notes after them.", "structure": {"cell": {"a": 3.951, "c": 7.899}, "sites": [["Ba", "1a", 0, 0, 0], ["Sr", "1b", 0, 0, 0.5], ["Ti", "2h", 0.5, 0.5, 0.2551], ["O", "1c", 0.5, 0.5, 0], ["O", "1d", 0.5, 0.5, 0.5], ["O", "4i", 0, 0.5, 0.2583]], "relaxed_in": "r²SCAN", "starting_structure": "a calculated one from the Alexandria database"}, "values": {"net_doping_per_cm3": [1e+18, 1e+19, 1e+20, 1e+21], "seebeck_coefficient_microvolt_per_K": {"300 K": [726, 528, 332, 152], "600 K": [810, 612, 414, 220], "900 K": [851, 653, 455, 258]}, "seebeck_coefficient_with_scattering_by_density_of_states_microvolt_per_K": {"300 K": [661, 464, 272, 119], "600 K": [774, 576, 379, 196], "900 K": [824, 626, 428, 235]}, "seebeck_coefficient_by_axis_microvolt_per_K": {"a": {"300 K": [726, 528, 332, 152], "600 K": [809, 611, 413, 219], "900 K": [852, 654, 456, 260]}, "c": {"300 K": [727, 529, 333, 154], "600 K": [812, 614, 416, 222], "900 K": [850, 651, 453, 256]}}, "conductivity_over_relaxation_time_1e18_per_ohm_m_s": {"300 K": [0.014, 0.14, 1.4, 14], "600 K": [0.014, 0.14, 1.4, 14], "900 K": [0.013, 0.13, 1.3, 13]}, "conductivity_over_relaxation_time_by_axis_1e18_per_ohm_m_s": {"a": {"300 K": [0.015, 0.15, 1.5, 14], "600 K": [0.014, 0.14, 1.4, 14], "900 K": [0.014, 0.14, 1.4, 14]}, "c": {"300 K": [0.014, 0.14, 1.3, 13], "600 K": [0.013, 0.13, 1.3, 13], "900 K": [0.013, 0.13, 1.3, 13]}}, "fermi_level_below_the_valence_band_top_eV": {"300 K": [-0.15, -0.09, -0.03, 0.05], "600 K": [-0.36, -0.24, -0.12, 0.02], "900 K": [-0.58, -0.4, -0.22, -0.03]}, "conductivity_mass_in_electron_masses": {"300 K": [2.0, 2.0, 2.0, 2.0], "600 K": [2.0, 2.0, 2.0, 2.1], "900 K": [2.1, 2.1, 2.1, 2.1]}, "seebeck_mass_in_electron_masses": {"300 K": [6.1, 6.1, 6.1, 6.2], "600 K": [5.8, 5.8, 5.8, 5.7], "900 K": [5.3, 5.3, 5.3, 5.2]}, "highest_power_factor_over_relaxation_time_1e10_W_per_m_K2_s": {"300 K": 33, "600 K": 66, "900 K": 89}, "doping_at_that_power_factor_per_cm3": {"300 K": 1e+21, "600 K": 1e+21, "900 K": 1e+21}, "seebeck_coefficient_at_that_power_factor_microvolt_per_K": {"300 K": 152, "600 K": 220, "900 K": 258}, "gap_of_these_bands_eV": 2.2}, "ground_state": {"method": "r²SCAN", "program": "dft", "energy_above_hull_meV_per_atom": 5, "magnetic_order": "none"}, "notes_on_the_results": {"notes": ["The bands have a gap of 2.20 eV, against a gap of 2.21 eV without spin–orbit coupling.", "Within 0.3 eV of their top, the valence bands have maxima at M (one valley, shared by 2 bands), at M (one valley, 0.02 eV lower), at A (one valley, 0.06 eV lower), at M (one valley, 0.07 eV lower) and further off at other points. Valleys with a barrier of under 15 meV between them count as one.", "The highest power factor is sought among the dopings of 10¹⁷ to 10²¹ per cm³ that give the coefficient the carriers' own sign, and leave the Fermi level within 0.5 eV of the gap. At 300, 600 and 900 K it is still rising at one of those limits."], "on_the_method": {"known_error": "In our only tests with gaps over 1 eV in r²SCAN, on three oxides and TiCoSb, whose gaps reach 2.2 eV, it fell short of all 14 measured coefficients, typically by a third."}}, "run_times": {"this_property": ["r²SCAN+SOC single point with band energies, 3 runs (10 atoms, 64 k-points): from 10 s (bands at 89 k-points) to 25 s (bands at 150 k-points) on 16 vCPUs (AMD EPYC), summing to 46 s.", "BoltzTraP2, band interpolation and Boltzmann transport (10 atoms, 14 bands, 239 irreducible k-points): 7 s on 4 vCPUs (AMD EPYC).", "BoltzTraP2, band interpolation and search for valleys (10 atoms, 14 bands, 239 irreducible k-points): 3 s on 4 vCPUs (AMD EPYC).", "Together these used 13 vCPU-minutes."]}}